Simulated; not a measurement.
{"formula": "Sr2AgIrO6", "space_group": "P-1", "property": "refractive index and optical absorption", "method": {"name": "r²SCAN by independent particles, moved to HSE06's gap, without excitons, local fields, phonons or spin–orbit coupling", "program": "dft", "known_error": "We have no test on magnets, and in our tests on 54 other crystals with direct gaps over 1.2 eV, it missed the refractive index measured below the gap by 3% on average."}, "notes": ["Spin–orbit coupling, which is left out, may change the gap and this spectrum.", "The onsets share the error of HSE06's gap. In our one test on a magnet of a 4d or 5d metal HSE06's gap was about 2 eV wider than the measured one, and in 44 magnetic insulators of 3d metals it missed by 0.7 eV on average.", "The remaining notes are on the crystal's structure and ground state.", "The magnetic orders were compared without spin–orbit coupling, which is strong on Ir, and can change which is lowest.", "r²SCAN can choose the wrong magnetic order, or give one to a crystal that really has none."], "caution": "Some of these results are doubtful; see the notes after them.", "structure": {"cell": {"a": 5.815, "b": 6.119, "c": 7.799, "alpha": 86.46, "beta": 87.59, "gamma": 82.81}, "sites": [["Ag", "2i", 0.2419, 0.2532, 0.2514], ["Sr", "2i", 0.2573, 0.7398, 0.4898], ["Sr", "2i", 0.2634, 0.7755, 0.0044], ["Ir", "2i", 0.2397, 0.2516, 0.7514], ["O", "2i", 0.0615, 0.5789, 0.2557], ["O", "2i", 0.0896, 0.0024, 0.6998], ["O", "2i", 0.1742, 0.187, 0.9926], ["O", "2i", 0.3077, 0.3206, 0.5107], ["O", "2i", 0.3982, 0.4931, 0.7992], ["O", "2i", 0.4655, 0.94, 0.2383]], "relaxed_in": "r²SCAN", "starting_structure": "a calculated one from the Alexandria database"}, "values": {"refractive_index_at_long_wavelengths": 3.04, "electronic_permittivity": 9.27, "refractive_index_at_589_nm": 2.67, "refractive_index_at_589_nm_by_polarisation": {"at 23° from c": 2.76, "at 42° from a": 2.88, "at 28° from b": 2.97}, "birefringence_at_long_wavelengths": 0.837, "birefringence_at_589_nm": 0.209, "abbe_number": null, "onset_of_direct_absorption_at_1_per_μm_eV": 1.59, "onset_above_band_gap_eV": 0.19, "onset_of_direct_absorption_at_10_per_μm_eV": 1.63, "direct_absorption_at_589_nm_per_μm": 52, "efficiency_of_an_ideal_solar_cell_0.5_μm_thick_by_direct_absorption_percent": 25.9}, "ground_state": {"method": "r²SCAN", "program": "dft", "energy_above_hull_meV_per_atom": 28, "magnetic_order": "antiferromagnetic", "kind_of_order_is_decided_in_this_method": false}, "notes_on_the_results": {"notes": ["Every transition is moved up by 1.08 eV, which makes the least direct gap 1.59 eV, as in HSE06. The band gap in HSE06 is 1.40 eV, and without phonons nothing is absorbed between the two.", "The transition across r²SCAN's least direct gap is forbidden or nearly so: its Kane energy 2|p|²/m is under 0.01 eV. The first transition at that point whose mean Kane energy is 1 eV or more lies 1.79 eV higher. But absorption is strong just above that gap, so the transition across the least direct gap doesn't describe the edge.", "The polarisations' onsets lie close together: their spread, from where one reaches 1 per μm to where all do, is 0.03 eV.", "Up to 9 eV, the mean ε₂, smoothed, has peaks of 15 at 2.0 eV, 9.5 at 3.4 eV and 3.6 at 6.3 eV.", "Light of 589 nm lies above the direct gap, so the index there is the real part of a complex one, which we haven't tested and which can change fast with the wavelength. The mean index doesn't rise from 656 nm to 486, where it is 3.69 and 2.15, so it has no Abbe number.", "Sunlight (AM1.5G) offers 33.1 mA/cm² above the band gap of 1.40 eV, of which a film 500 nm thick on a mirror, with no reflection at its front, absorbs 25.8 by direct transitions. With only the radiative loss of a perfect absorber with that gap, a film's efficiency would be 25.9%. That is as uncertain as the absorption near the edge.", "The shift exceeds the gap that it corrects, so the strength of the absorption near the edge is uncertain. Where that absorption is strong, the index is uncertain too, even at long wavelengths. In a magnet one shift for all transitions is crude, and those within an ion's own shell, which colour many such crystals, are missing. If p, d or f levels of Ir form a band edge, spin–orbit coupling mixes them, which can brighten a weak or forbidden transition, though not one that parity forbids.", "HSE06 can hold up moments and open a false gap in a compound of a 4d or 5d metal that is really a metal, as many ruthenates and molybdates are.", "The remaining notes are on the crystal's structure and ground state.", "The crystal's relaxation began in space group R3 with 10 atoms in the primitive cell, and didn't keep that symmetry.", "The magnetic order is undecided, since the states that were compared may fill their orbitals differently.", "Against the structure on which the magnetic orders were first compared, the lowest one's relaxation strains the crystal by up to 9.5% and shifts atoms by up to 0.47 Å.", "Without a U, the gap in r²SCAN of a compound with moments on an open d shell can be several times too narrow."]}, "run_times": {"this_property": ["HSE06 single point with band energies (40 atoms, 18 k-points, bands at 9 k-points, spin-polarised): 2.1 min on 32 vCPUs (AMD EPYC).", "r²SCAN single point with independent-particle optics (40 atoms, 216 k-points, 178 empty bands, spin-polarised): 2.0 h on 32 vCPUs (AMD EPYC).", "r²SCAN single point with independent-particle optics (40 atoms, 216 k-points, 1 k-point for the optics, 111 empty bands, spin-polarised): 6.1 min on 16 vCPUs (AMD EPYC).", "Together these used 65 vCPU-hours."]}}